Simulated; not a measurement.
{"formula": "MgMn2Au9", "space_group": "P4/mmm", "property": "relaxed structure and formation energy", "method": {"name": "r²SCAN", "program": "our DFT code", "known_error": "On magnetic metals in our tests, it missed measured formation enthalpies by 0.08 eV per atom and volumes by 2% on average. Its competing phases and elements may have used any of our builds. Put on one zero, their energies agreed within 0.13 meV per atom in nine of ten, but about one magnetic run in fifty ended in another state."}, "notes": ["A learned potential took the relaxation's first steps, and DFT finished it. No distortion of lower symmetry was looked for, except any that an order of spins or orbitals brings, so the crystal may be unstable against one.", "The values with spin–orbit coupling rest on a further run, with no atom moved and the spins started along c. All the others leave it out. In our tests on six compounds, our DFT code and VASP differed by 0.01 eV per atom on average in the coupling's effect on the formation energy.", "The hull is built from a list of measured and predicted phases of these elements, in the same method. Most of those were relaxed by a learned potential and then loosely by DFT, which in a few left the potential's cell as it was.", "In our tests the cohesive energies of 22 transition metals missed by 0.4 eV per atom on average, and a compound carries its elements' errors in proportion.", "The states at the Fermi level are averaged over about 0.1 eV.", "A label such as Au1 counts that element's sites, in the structure's order.", "The formation energy is relative to hcp Mg, antiferromagnetic δ-Mn (lower in r²SCAN than its usual form) and fcc Au.", "Our list of phases has no other structure of this formula, so none was compared.", "r²SCAN can give a metal moments that are too large, or that the real one lacks, and can choose the wrong order."], "values": {"formation_energy_eV_per_atom": -0.255, "energy_above_hull_meV_per_atom": 39, "cohesive_energy_eV_per_atom": 3.5, "band_gap_eV": 0.0, "states_at_fermi_level_per_eV_per_atom": 0.35, "unenhanced_sommerfeld_coefficient_mJ_per_K2_per_mol_of_atoms": 0.83, "density_g_per_cm3": 15.35, "volume_Å3_per_atom": 17.19, "magnetic_order": "antiferromagnetic", "kind_of_order_is_decided_in_this_method": true, "net_moment_μB_per_formula_unit": 0.0, "formation_energy_with_spin_orbit_eV_per_atom": -0.266, "band_gap_with_spin_orbit_eV": 0.0, "states_at_fermi_level_with_spin_orbit_per_eV_per_atom": 0.37, "dimensions_of_bonding": 3, "is_polar": false, "nearest_neighbours_Å": {"Au–Au": 2.89, "Mn–Au": 2.89, "Mg–Au": 2.9}, "neighbours": {"Mg": "12 Au (4 at 2.90 and 8 at 2.91 Å) [cuboctahedron]", "Mn": "12 Au (8 at 2.89 and 4 at 2.90 Å) [cuboctahedron]", "Au1": "4 Mg at 2.90 Å and 8 Au at 2.91 Å [cuboctahedron]", "Au2": "8 Au (4 at 2.89 and 4 at 2.90 Å) and 4 Mn at 2.89 Å [cuboctahedron]", "Au3": "8 Au at 2.89 Å and 4 Mn at 2.90 Å [cuboctahedron]", "Au4": "2 Mn at 2.89 Å, 8 Au (2 at 2.89, 4 at 2.90 and 2 at 2.91 Å) and 2 Mg at 2.91 Å [cuboctahedron]"}, "lowest_mixture_of_other_formulas": [{"formula": "Mg3Au10", "space_group": "P6_3/m", "share_of_atoms": 0.361, "formation_energy_eV_per_atom": -0.382, "structure_is_by_analogy": true}, {"formula": "MnAu4", "space_group": "I4/m", "share_of_atoms": 0.347, "formation_energy_eV_per_atom": -0.199, "structure_is_from": "the Materials Project"}, {"formula": "MnAu2", "space_group": "I4/mmm", "share_of_atoms": 0.292, "formation_energy_eV_per_atom": -0.299, "structure_is_from": "the Materials Project"}], "energy_above_that_mixture_meV_per_atom": 39}, "structure": {"cell": {"a": 4.1, "c": 12.273}, "sites": [["Mg", "1a", 0, 0, 0], ["Mn", "2g", 0, 0, 0.3335], ["Au", "1c", 0.5, 0.5, 0], ["Au", "2e", 0, 0.5, 0.5], ["Au", "2h", 0.5, 0.5, 0.3342], ["Au", "4i", 0, 0.5, 0.1679]], "relaxed_in": "r²SCAN", "before_relaxation": {"source": "a calculated one from the Alexandria database", "space_group": "P4/mmm", "cell": {"a": 4.14, "c": 12.327}, "sites": [["Mg", "1a", 0, 0, 0], ["Mn", "2g", 0, 0, 0.3347], ["Au", "1c", 0.5, 0.5, 0], ["Au", "2e", 0, 0.5, 0.5], ["Au", "2h", 0.5, 0.5, 0.3348], ["Au", "4i", 0, 0.5, 0.1693]]}}, "run_times": {"relaxation_and_ground_state": ["The learned potential PET-OMat, first guess at the structure, which DFT may not use (12 atoms): 8 s on 4 vCPUs (AMD EPYC).", "Our DFT code, r²SCAN single point, 3 runs (12 atoms, spin-polarised): from 16 s (50 k-points) to 31 s (144 k-points, light settings) on 4 vCPUs (Intel Xeon), summing to 72 s.", "Our DFT code, r²SCAN single point, 13 runs (spin-polarised): from 9 s (24 atoms, 72 k-points, light settings) to 97 s (24 atoms, 216 k-points) on 16 vCPUs, summing to 5.3 min.", "Our DFT code, r²SCAN relaxation, 2 runs (12 atoms, spin-polarised, 4 steps): 14 s (432 k-points) and 15 s (243 k-points) on 16 vCPUs.", "Our DFT code, r²SCAN single point with band energies (24 atoms, 216 k-points, bands at 128 k-points, spin-polarised): 69 s on 16 vCPUs (AMD EPYC).", "Our DFT code, r²SCAN single point with density of states (24 atoms, 48 k-points, 384-point k-mesh for the density of states, spin-polarised): 68 s on 16 vCPUs (Intel Xeon).", "Our DFT code, r²SCAN+SOC single point with density of states (24 atoms, 48 k-points, 384-point k-mesh for the density of states): 5.4 min on 16 vCPUs (Intel Xeon).", "Together these used 3.7 vCPU-hours."]}}